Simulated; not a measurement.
{"formula": "GaVO4", "space_group": "C2/m", "property": "point defect", "of": {"defect": "V on Ga's site"}, "method": {"name": "r²SCAN supercell at one k-point, searched from several starting structures in PBEsol, relaxed in VASP, given its energies by single points in our DFT code, corrected for its size, and set against HSE06's band edges", "program": "VASP 6.6.1 for the supercells' structures, with our DFT code for their energies, our DFT code for the band edges and the permittivity, and pydefect 0.10.1 for the correction", "known_error": "This sort of defect wasn't checked systematically, but donors' levels deeper than 0.1 eV were 0.4 eV from measured ones on average, and anion vacancies' 0.6 eV; formation energies were 0.5 eV off for Schottky and Frenkel pairs, nearly all in halides, and a like calculation of neutral oxygen vacancies was 0.8 eV off. All those tests but the oxygen vacancies' had VASP's energies for the supercells, and not our DFT code's. The cells weren't relaxed again in our DFT code, which would usually change the energies only slightly. A capture's relaxation and emission peak are more sensitive to that."}, "notes": ["Charges from +2 to −2 were calculated, in a supercell of 96 atoms whose images lie 9.8 Å apart. There, at one mean-value k-point, away from Γ, VASP relaxed 25 defect structures with PBEsol, and then, with r²SCAN, the best at each charge that the defect held. A relaxation stops, often at its first step in the second functional, once it is predicted to gain under 4 meV more in the first or 8 meV in the second, and that gain is counted. One that runs out of steps may have up to 50 meV left. The size correction (after Kumagai and Oba) uses a static permittivity of 16 to 75 by axis.", "Where V has a partly filled d or f shell, its levels are less sure, since r²SCAN misplaces such a shell.", "The remaining notes are on the crystal's structure and ground state.", "In our tests on thirteen oxides of pentavalent V, the gap in r²SCAN was from 13% narrower than the measured one to 30% wider, and more often wider."], "caution": "Some of these results are doubtful; see the notes after them.", "structure": {"cell": {"a": 12.028, "b": 3.615, "c": 6.548, "beta": 107.58}, "sites": [["Ga", "4i", 0.1991, 0, 0.3076], ["V", "4i", 0.0996, 0, 0.7348], ["O", "4i", 0.0488, 0, 0.3491], ["O", "4i", 0.1366, 0, 0.9978], ["O", "4i", 0.2557, 0, 0.6515], ["O", "4i", 0.3712, 0, 0.3046]], "relaxed_in": "r²SCAN", "starting_structure": "a calculated one from the Alexandria database"}, "values": {"host_band_gap_eV": 3.71, "stable_charges": [2, 1, 0, -1], "transition_levels": [{"charges": "+2/+1", "above_valence_band_eV": 2.41, "below_conduction_band_eV": 1.3}, {"charges": "+1/0", "above_valence_band_eV": 2.46, "below_conduction_band_eV": 1.25}, {"charges": "0/-1", "above_valence_band_eV": 3.02, "below_conduction_band_eV": 0.69}], "formation_energy_with_fermi_level_at_valence_band_top_eV": {"+2": -4.76, "+1": -2.35, "0": 0.11, "-1": 3.13}, "formation_energy_with_fermi_level_in_mid_gap_eV": -1.05, "growth_for_these_energies": {"favours_the_defect": "most", "chemical_potentials_from_elements_at_0_K_eV": {"V": -5.1, "Ga": -3.07}, "in_equilibrium_with": ["the phases into which the crystal would decompose, in its place", "solid Ga₂O₃ from the Materials Project", "solid GaV₃O₉ from Alexandria", "solid V₆O₁₃ from the Materials Project"]}, "opposite_growth": {"chemical_potentials_from_elements_at_0_K_eV": {"V": -5.93, "Ga": -3.57}, "in_equilibrium_with": ["the phases into which the crystal would decompose, in its place", "O₂ gas at 1000 K and 1 bar", "solid Ga₂O₃ from the Materials Project", "solid GaV₃O₉ from Alexandria"], "adds_to_formation_energy_eV": 0.33}, "unpaired_electrons": {"+2": 0, "+1": 1, "0": 2, "-1": 3}, "capture_of_a_carrier": {"charge_before": 1, "captures": "hole", "zero_phonon_line_eV": 2.41, "relaxation_energy_eV": 0.58, "mean_phonon_energy_meV": 85, "huang_rhys_factor": null, "classical_barrier_to_nonradiative_capture_eV": null, "emission_peak_if_radiative_eV": 1.83, "emission_width_at_300_K_eV": 0.54}}, "ground_state": {"method": "r²SCAN", "program": "our DFT code", "energy_above_hull_meV_per_atom": 24, "magnetic_order": "none"}, "notes_on_the_results": {"notes": ["Aligned by the mean electrostatic potential, HSE06's valence-band top lies 0.69 eV below r²SCAN's, and its conduction-band bottom 0.50 eV above r²SCAN's, whose gap is 2.53 eV with the supercell's settings. Unless it is said below, a deep level stays put while those edges move, so its depth changes by that edge's shift.", "The formation energies and levels are from single points in our DFT code with r²SCAN, at the same k-point, on the structures that VASP relaxed: the perfect cell's and the defect's at charges of +2, +1, 0, −1 and −2. The elements' energies are our DFT code's too, as the chemical potentials are. The structures, the spins, the orbitals that decide which states count and the relaxation that follows a capture are VASP's. So are r²SCAN's own gap and band edges above, and the energy by which the perfect crystal traps a carrier, which therefore compares only roughly with the energies here.", "At a charge of +2, it has 5 O at 1.67 to 1.99 Å, where Ga had 6 O at 1.88 to 2.15 Å (of which 1 O is now 2.38 Å away). At a charge of +1, with one unpaired electron and 74% of the atoms' spin on two V, it has 5 O at 1.71 to 2.00 Å, where Ga had 6 O at 1.88 to 2.15 Å (of which 1 O is now 2.36 Å away). At a charge of 0, with two unpaired electrons and 75% of the atoms' spin on three V, it has 6 O at 1.69 to 2.34 Å, where Ga had 6 O at 1.88 to 2.15 Å. At a charge of −1, with three unpaired electrons and 72% of the atoms' spin on three V, it has 6 O at 1.73 to 2.33 Å, where Ga had 6 O at 1.88 to 2.15 Å.", "These energies put the crystal 9 meV per atom above its competing phases of other formulas, which is within the functional's error, so it is taken as level with them, which narrows the chemical potentials' range or fixes them.", "At a charge of +1 the defect can capture a hole from the valence-band top, which frees 2.41 eV. The atoms then move, by 0.9 amu^½ Å in mass-weighted distance, and give 0.58 eV to phonons, so the emission peaks at 1.83 eV. Of that relaxation, 0.31 eV is the correction for the cell's size, mostly for the ions' polarisation beyond it. The motion and its forces are only those within the cell. By the forces that set off that motion, the phonons' mean energy is 85 meV. That makes the band 0.52 eV wide at half its height in the cold, and 0.54 eV at 300 K. The classical barrier to capture and the Huang–Rhys factor are too sensitive to the small forces that were left on the initial structure to be given. Any error in HSE06's gap passes into these energies. Stiff modes rule the phonons' mean energy, so a Huang–Rhys factor made from it would be a lower bound. This isn't the light of a transition within V's own d or f shells, which wasn't calculated. The hole is taken from its band's edge, though by this method it first traps itself in this crystal, by 0.49 eV, which would lower the zero-phonon line by as much. In our tests in GaN, this method's emission peaks were 0.15 to 0.9 eV too low.", "With the Fermi level at the valence-band top, the formation energy is 9.03 eV at a charge of −2. By these runs that charge is never stable, and in a larger cell the defect may not keep it.", "O₂ is taken as no richer than at 1000 K and 1 bar, and all else is at 0 K. With the Fermi level less than 2.38 eV above the valence-band top, or less than 0.58 eV below the conduction-band bottom, its energy is below zero, so it would form until it had pushed the Fermi level back.", "The charge +1 is stable by only 0.03 eV, which is within this method's error, so it may not be stable at all. Only the nearest neighbours are listed, so longer bonds may be left out. In such a compound of V, HSE06's gap may be too wide as well as too narrow, and the levels' depths err with it. The edges' error also passes into the formation energies of charged states, and of those with a shallow or localised carrier.", "The remaining notes are on the crystal's structure and ground state.", "The crystal lies 24 meV per atom above another structure of this formula, one built by analogy with a form of InVO₄, in space group Cmcm."]}, "run_times": {"this_property": ["Our DFT code, r²SCAN single point (12 atoms, 80 k-points): 9 s on 4 vCPUs (Intel Xeon).", "Our DFT code, HSE06 single point with band energies (12 atoms, 80 k-points, bands at 7 k-points): 1.8 min on 16 vCPUs (Intel Xeon).", "Our DFT code, r²SCAN single point with band energies (12 atoms, 196 k-points, bands at 4 k-points): 8 s on 4 vCPUs (Intel Xeon).", "Our DFT code, r²SCAN DFPT Γ-point phonons, permittivity and Born charges with their ground state (12 atoms, 108 k-points, further k-points of its own for the field's response): 27 s on 16 vCPUs (AMD EPYC).", "pydefect, finite-size charge corrections, 25 runs: 2 to 5 s each on 4 vCPUs (AMD EPYC), summing to 80 s.", "Our DFT code, r²SCAN single point, 6 runs (96 atoms, 1 k-point): from 42 s (charged cell) to 1.9 min on 4 vCPUs (Intel Xeon), summing to 8.1 min.", "Its runs, timed or not, include those on the perfect crystal, and any on an element, but not those behind its hull of competing phases."]}}